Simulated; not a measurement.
{"formula": "Ta2Mn", "space_group": "Cmcm", "property": "orbital make-up of the electronic states", "method": {"name": "r²SCAN, with Löwdin's projections of the states", "program": "our DFT code", "known_error": "In our tests on 61 crystals, our DFT code and VASP agreed within 0.05 eV on a centre and 1 point on a share nine times in ten, but another choice of orbitals often changes a share by 10 to 60% of itself, and typically moves a centre by 0.1 eV, or by 0.3 for an early metal's d and 0.7 for a metal's p."}, "notes": ["Our DFT code projects the states on free atoms' orbitals, made orthogonal by Löwdin's method, and our own script averages over energy, so counts and shares are approximate.", "A shell's centre is the mean energy of the middle 80% of its filled states, over all its element's atoms, and its marks are the means around their 10% and 90% points. Its count includes its share of the bonds, so a formally empty shell has one too.", "Energies are from the Fermi level, and states are counted down to −12 eV, or −17 for Ta 5d. A shell may have gaps between its marks, so its centre is a mean and needn't be a level. Weight in a distant band can pull a mark far out, and the centre too.", "Densities of states are of both spins, and are converged to about 5%, except beside narrow peaks and in dips. Those at the Fermi level are averaged over about 0.1 eV, so beside a steep edge they take in its tail.", "The rest of the states lies in shells that aren't named, such as most elements' outer s, or in no orbital, as between the atoms. Most metals' empty p shells aren't projected on, so their neighbours' counts and shares take in part of that weight.", "These states are calculated without spin–orbit coupling, which would split Ta 5d."], "caution": "The crystal's structure or ground state is in some doubt; see the notes after the results.", "values": {"filled_shells": {"Ta 5d": {"electrons_per_atom": 4.0, "centre_eV": -2.42, "lower_mark_eV": -4.4, "upper_mark_eV": -0.7}, "Mn 3d": {"electrons_per_atom": 5.9, "centre_eV": -1.79, "lower_mark_eV": -3.5, "upper_mark_eV": -0.8}}, "states_at_the_fermi_level_per_eV_per_atom": 0.42, "mean_states_per_eV_per_atom_in_ranges_from_the_fermi_level": {"−1.5 to 0 eV": 1.19, "−0.3 to 0 eV": 0.46, "0 to 0.3 eV": 0.38, "0 to 1.5 eV": 0.92}, "shares_at_the_fermi_level_percent": {"Ta 5d": 57, "Mn 3d": 22, "the rest": 22}, "states_at_the_fermi_level_per_eV_per_atom_of_its_element": {"Ta 5d": 0.36, "Mn 3d": 0.27}}, "structure": {"cell": {"a": 3.123, "b": 13.391, "c": 4.436}, "sites": [["Ta", "4c", 0, 0.0764, 0.25], ["Ta", "4c", 0, 0.7587, 0.25], ["Mn", "4c", 0, 0.4195, 0.25]], "relaxed_in": "r²SCAN", "starting_structure": "a calculated one from the Alexandria database"}, "ground_state": {"method": "r²SCAN", "program": "our DFT code", "energy_above_hull_meV_per_atom": 59, "magnetic_order": "none"}, "notes_on_the_results": {"notes": ["Within 1.5 eV of the Fermi level the density of states, per eV and atom and averaged over about 0.1 eV, is highest (2.10) at −1.30 eV. It stays above half of that from −2.43 to −0.63 eV, which reaches beyond those 1.5 eV. Within 1.5 eV of the Fermi level it is lowest (0.33) at +0.35 eV.", "The remaining notes are on the crystal's structure and ground state.", "Another structure of this formula, one from Alexandria in space group I4/mmm, lies 41 meV per atom below the crystal."]}, "run_times": {"this_property": ["Our DFT code, r²SCAN single point with density of states (6 atoms, 1,152 k-points, 7,260-point k-mesh for the density of states): 31 s on 16 vCPUs (Intel Xeon)."]}}